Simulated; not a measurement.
{"title": "Selective deposition: HfCpCl₃ [trichloro(cyclopentadienyl)hafnium] on a layer of the inhibitor SiMe₃(NMe₂) [(dimethylamino)trimethylsilane] on amorphous SiO₂ with 4.1 OH per nm²", "layer": {"each_molecule_binds_by": "SiMe₃(NMe₂) + H* → SiC₃H₉* + C₂H₇N", "molecules_in_the_full_cell": 4, "molecules_per_nm2": 2.8, "note": "The layer is taken as given here, whether or not it would form and last at a process's temperature."}, "notation": "A star marks what is bound to the surface, and an inhibitor's group is written as its formula in square brackets.", "series": [{"series": "Selective deposition: HfCpCl₃ [trichloro(cyclopentadienyl)hafnium] on a layer of SiMe₃(NMe₂) [(dimethylamino)trimethylsilane] on each surface", "what_changes": "the surface"}, {"series": "Selective deposition: each precursor on a layer of SiMe₃(NMe₂) [(dimethylamino)trimethylsilane] on amorphous SiO₂ with 4.1 OH per nm²", "what_changes": "the precursor"}, {"series": "Selective deposition: HfCpCl₃ [trichloro(cyclopentadienyl)hafnium] on a layer of each inhibitor on amorphous SiO₂ with 4.1 OH per nm²", "what_changes": "the inhibitor"}], "method": {"slab": "The slab was cut from a glass that the learned potential PET-MAD-S 1.6 quenched from the melt, and that r²SCAN+rVV10 relaxed to zero stress. Its lower part is held, and the cut bonds there are capped with H or OH. That potential chose which silanols to condense, and annealed the top, and r²SCAN+rVV10 then chose among several forms. Learned potentials proposed the layer's packing. For this record DFT relaxed all but the 34 held atoms of the slab's 149 (Si₃₃C₁₂H₄₄O₆₀), in a periodic cell of 12.05 by 12.04 Å at 91° (1.45 nm²) that is 32.5 Å high. Those atoms and that height are the full layer's.", "dft": "Plane-wave PAW DFT, with a cutoff of 540 eV (around which the plane waves fade out), the Γ point alone, Gaussian smearing of 0.01 eV and a dipole correction. Each gas is one molecule in a box, at the same cutoff. Structures were converged on r²SCAN+rVV10's own forces, to 0.05 eV/Å, or at worst 0.1, unless a doubt says otherwise, by our optimiser, in which a learned potential only chooses the next point. Each energy is then a single point with a search for lower electronic states, magnetic ones included. The values in HSE06-D3(BJ), optB88-vdW, rev-vdW-DF2 and ωB97M-V are such single points on r²SCAN+rVV10's structures, and not those methods' own minima or saddles.", "search": "The structures were proposed by the potential PET-MAD (PET-MAD-S 1.6, learned from r²SCAN without spin), with D3(BJ) added. For binding, the whole precursor was dropped on the layer from up to 32 starts, and the lowest were briefly annealed with the layer. A reaction's own start counts as bound too, unless the potential's way in to it has a hump that would hinder it. A lower start behind such a hump is noted, or listed as a reaction if it binds by over 1.8 eV. Each search's energies count from the lowest, in DFT, of a few forms of the layer alone, among them any lower one that it had itself made. These reactions were searched, unless a note says otherwise: the sort that is fastest on the clean face and up to two others, at the roomiest places that the layer leaves, and the likeliest of a few sorts of attack on the inhibitor. For each, the precursor was lowered into the layer from up to 32 starts, held with its bonds half made, and annealed. The lowest structures were climbed to saddles, or scanned along those bonds. Where the top was low, the precursor was also drawn back out by stages, to look for a higher point on its way in. DFT then converged the best path's top and its products, but didn't follow the path between them. A saddle has a negative curvature in DFT along the reacting bonds, and may have soft unstable motions besides. Where none was reached, the top is a structure that springs held, without the springs' energy, which can lie above or below the true saddle. Where the way in has a top too, the values are for the one whose free energy at 500 K is estimated to be higher, and each rate takes whichever is higher by its own method and temperature. A second learned potential also annealed some of the best structures, and its structure is used where DFT found that clearly lower. A lower pose or path, or another reaction altogether, may exist.", "states": "All of these are r²SCAN+rVV10's, unless a key names another method. An atom's number is its place in the cell, and a bonded neighbour is any atom within about 1.3 times the sum of the covalent radii, which at a saddle can be a mere contact. Energies count from the surface before the step, with any arriving gas far away. A slab's gap and edges are those of the whole thin slab at its k-points, surface states and underside included, so they aren't the material's own. The dipole is the whole cell's, and is positive where its positive end is on top. The room above a site is the mean distance to the inhibitors' nearest heavy atom from points 1.5, 3 and 4.5 Å above it, each counted up to 6 Å. Positions are those of the precursor and the atoms that hold it, with the vacuum along +z.", "rates": "Rates are by transition-state theory, from each named method's energies on r²SCAN+rVV10's structures, with a value for each temperature. The spread is the range of the methods' logarithms. rev-vdW-DF2 and optB88-vdW are close kin, so their agreement shows little. Gases are ideal, with their translation, rigid rotation, symmetry number and spin. Calculated vibrations are r²SCAN+rVV10's harmonic ones, of the whole molecule and of the surface's light atoms that it engages. A small imaginary one counts as real, and any under 50 cm⁻¹ is raised to that. Estimated vibrations come from a rule of ours, which turns a gas's rigid motions into soft vibrations and is fitted to calculated ones, so their prefactors are only typical ones. On 919 calculated states, most of them outside that fit, it misses the free energy's thermal part by 12% on average (about 13-fold in a rate at 280 °C), and by far more with bulky ligands, so it's shifted to match a like calculated state where there is one. For a bulky precursor that is bonded or reacting on an insulator's layer, that shift instead comes from fits of ours to how tightly its structure is held, made on about 4,000 calculated states. With each face left out in turn, they miss those states' thermal part by 5% on average (about threefold in a rate at 250 °C). They're less sure in the most crowded states, and at a top that is no saddle. Every site is taken to cover 0.2 nm², to match the calculated one, to ignore its neighbours and to trap each molecule that strikes it while it's empty. Desorption follows from that by detailed balance. “At once” marks a constant over kT/h, about 10¹³ s⁻¹, where this theory fails and no spread is given. A reaction's rate is how fast an unreacted site is converted for good, if that were its only reaction. A product can fall back until its by-product leaves, or until a further step uses it up, which is assumed to take a second. Only the time that a site spends unreacted is counted, so a rate can exceed that step's. The rate includes the wait for a molecule, so it can't exceed the collisions, and methods that all reach that limit may still differ on the barrier. Tunnelling, other conformers and a weakly bound molecule's free gliding are left out, so the spread isn't the whole error. These are single steps on an ideal face, and not rates of growth."}, "known_errors": ["This method's transition states missed our check against measurements: r²SCAN+rVV10 put 18 of 19, mostly of small molecules on silicon and metals, lower against the gas than experiments do, and was off by 0.38 eV on average (76% of their mean size, or 3.7 decades in a rate at 250 °C), and rev-vdW-DF2 by 0.30 eV (59%). A second check judged r²SCAN+rVV10's mean errors by pass marks that we fixed beforehand. Its measurements are mostly of small molecules, and its desorptions mostly of weakly bound ones, near 200 K. The 55 free-energy barriers to desorption from metals were 22% off, mostly too high, which passes, but is no better than guessing one value for all (rev-vdW-DF2 was 30% off, mostly too low, and misses). Without Au and Ag r²SCAN+rVV10's error is 32%, which would miss. The 31 on bare oxides and graphite were 18% off, which passes (rev-vdW-DF2 was 29% off, and misses). The 20 prefactors of desorption were 1.5 decades off, mostly too high, which only just passes, but is no better than guessing one value for all. The 16 free-energy barriers to a first reaction on metals were 26% off, mostly too low, which misses (rev-vdW-DF2 was 26% off, mostly too low, and misses). The 14 free-energy barriers to a layer's decomposition on metals were 51% off, mostly too high, which misses, and is no better than guessing one value for all (rev-vdW-DF2 was 50% off, and misses). The worst was four times too high, in a perfect layer that left its fragments no free site, and 3 more layers gave no value. The 10 chances that a precursor reacts at a collision were 4.2 decades off, too high in 8, which misses, and is no better than guessing one value for all (rev-vdW-DF2 was 4.0 decades off, too high in 8, and misses). About half of those references are our estimates from the dose that saturates a face, whereas the calculation is for its best site. The 12 chances that H₂ or CH₄ reacts at a collision with a metal were 1.6 decades off, too high in 12, which passes (rev-vdW-DF2 was 1.0 decades off, too high in 10, and passes). The 43 full layers' densities were 27% off, which misses. On metals the outcome was right for 42 of 43 molecules that react on heating, and 18 of 27 that leave whole, which misses. Another 5 of its slowest cases hadn't ended. No rate was checked for a precursor of Mo, Ru or Hf, on a native oxide, or for any precursor on a layer.", "The layer is one packing in a small periodic cell, on an ideal slab, and a missing molecule repeats in every cell. A real layer has a range of gaps, and boundaries and dirt, and can spread aside to make room. A co-reactant can also change it, as by hydrolysing a silane's remaining ligands. So these numbers don't say whether a real film grows. No barrier in a layer has been checked against a measurement.", "Forty cases on layers were searched again, from another seed and with twice the effort. In r²SCAN+rVV10, 76 bound states moved by 0.06 eV on average (5% of the binding), and three were lower by 0.2 to 0.9 eV. 126 reactions' tops moved by 0.15 eV (13% of their mean distance from the gas's level): 12 were lower by 0.2 to 1.3 eV, and 14 higher by 0.2 to 1.0. So the fastest rate at 250 °C moved over a hundredfold on 17 of 75 faces. Both searches share their potentials and their rules for sites, and can miss the same path.", "Outside the rates, energies are electronic ones, extrapolated to no smearing, with no zero-point, thermal or entropy terms and no spin–orbit coupling. They hold for this slab and coverage, and the slab's size wasn't varied for this case.", "These are calculated steps on ideal slabs, and no forecast of whether or where a film grows, even where the methods agree. A rule that we built on such steps called 22 of 50 published cases of selective deposition rightly (44%), where always saying “no selectivity” gets 25.", "The SiO₂ slab isn't in its lowest form. The values here count from the slab as it was prepared, unless they say otherwise."], "doubts": ["This is one patch of 1.5 nm² of one glass, whose sites differ from each other and from other patches'. It has strained small rings, and hollows about 5 Å deep."], "on_the_full_layer": {"the_layer_alone": {"room_above_the_roomiest_site_Å": 3.2, "gap_eV": {"r²SCAN+rVV10": 5.7, "HSE06-D3(BJ)": 6.59}, "band_edges_from_the_vacuum_eV": {"r²SCAN+rVV10": {"highest_filled": -6.93, "lowest_empty": -1.22}, "HSE06-D3(BJ)": {"highest_filled": -7.57, "lowest_empty": -0.97}}, "dipole_e_Å": 0.06}, "binding": {"value": {"quantity": "adsorption energy of the whole precursor, which is negative where it binds", "eV": {"r²SCAN+rVV10": -0.57, "HSE06-D3(BJ)": -0.66, "optB88-vdW": -0.76, "rev-vdW-DF2": -0.49, "ωB97M-V": -0.69}, "agreement": "The slab's 5 methods with dispersion agree on the sign, and span 0.27 eV, or 47% of r²SCAN+rVV10's value."}, "held_by": "no bond or hydrogen bond, going by distances", "shortest_distances_Å": {"its Cl to an inhibitor's H": 2.91}, "height_of_its_Hf_above_the_undisturbed_layer's_highest_heavy_atom_Å": 1.9, "bader_charge_of_the_bound_molecule_e": 0.0}, "reactions": [{"sort": "exchange of its Cl with the face's O–H", "equation": "O–H* + HfCpCl₃ → O–Hf(C₅H₅)Cl₂* + HCl"}, {"sort": "exchange of its C₅H₅ with the face's O–H", "equation": "O–H* + HfCpCl₃ → O–HfCl₃* + CpH"}, {"sort": "an attack across the Si–O bond that anchors the inhibitor", "equation": "O–[C₃H₉Si]* + HfCpCl₃ → O–Hf(C₅H₅)Cl₂* + [C₃H₉Si]Cl"}], "rates": {"celsius": [150, 250, 350], "gas_pressure_Pa": 10, "log10_collisions_with_a_site_per_second": [4.1, 4.1, 4.1], "the_whole_molecule": {"vibrations": "estimated", "entropy_of_adsorption_J_per_mol_K_at_250_C_and_1_bar": -189, "desorption": {"log10_rate_constant_per_second": {"r²SCAN+rVV10": [12.3, "at once", "at once"], "rev-vdW-DF2": ["at once", "at once", "at once"], "optB88-vdW": [10.0, 11.5, 12.5], "HSE06-D3(BJ)": [11.3, 12.5, "at once"], "ωB97M-V": [10.9, 12.3, "at once"]}}, "log10_share_of_sites_taken_if_it_did_not_react": {"r²SCAN+rVV10": [-8.1, -9.2, -10.0], "rev-vdW-DF2": [-9.1, -10.0, -10.7], "optB88-vdW": [-5.9, -7.4, -8.5], "HSE06-D3(BJ)": [-7.1, -8.4, -9.3], "ωB97M-V": [-6.8, -8.2, -9.1], "spread": [3.2, 2.6, 2.2]}}, "reactions": [{"equation": "O–H* + HfCpCl₃ → O–Hf(C₅H₅)Cl₂* + HCl"}, {"equation": "O–H* + HfCpCl₃ → O–HfCl₃* + CpH"}, {"equation": "O–[C₃H₉Si]* + HfCpCl₃ → O–Hf(C₅H₅)Cl₂* + [C₃H₉Si]Cl, where the inhibitor's group is in square brackets", "vibrations": "estimated", "over_its_transition_state_from_the_bound_molecule": {"log10_prefactor_per_second_at_250_C": 11.6, "arrhenius_activation_energy_eV_at_250_C": {"r²SCAN+rVV10": 1.99, "rev-vdW-DF2": 2.0, "optB88-vdW": 1.91, "HSE06-D3(BJ)": 2.03, "ωB97M-V": 1.83}, "log10_rate_constant_per_second": {"r²SCAN+rVV10": [-12.0, -7.5, -4.4], "rev-vdW-DF2": [-12.1, -7.6, -4.5], "optB88-vdW": [-11.1, -6.8, -3.8], "HSE06-D3(BJ)": [-12.6, -8.0, -4.8], "ωB97M-V": [-10.2, -6.1, -3.2], "spread": [2.4, 1.9, 1.6]}}, "log10_reverse_rate_constant_per_second": {"r²SCAN+rVV10": [-2.5, 0.3, 2.3], "rev-vdW-DF2": [-1.0, 1.6, 3.4], "optB88-vdW": [-1.7, 1.0, 2.9], "HSE06-D3(BJ)": [-3.5, -0.4, 1.7], "ωB97M-V": [-2.8, 0.1, 2.1], "spread": [2.5, 2.0, 1.7]}, "desorption_of_its_by_product": "at once", "log10_chance_that_a_colliding_molecule_reacts_before_it_leaves": {"r²SCAN+rVV10": [-24.3, -20.8, -18.5], "rev-vdW-DF2": [-25.4, -21.7, -19.2], "optB88-vdW": [-21.1, -18.3, -16.3], "HSE06-D3(BJ)": [-23.9, -20.5, -18.2], "ωB97M-V": [-21.1, -18.3, -16.3], "spread": [4.3, 3.4, 2.9]}, "log10_rate_per_site_per_second_if_it_were_the_only_reaction": {"r²SCAN+rVV10": [-20.1, -16.8, -14.4], "rev-vdW-DF2": [-21.2, -17.6, -15.2], "optB88-vdW": [-17.0, -14.2, -12.3], "HSE06-D3(BJ)": [-19.7, -16.4, -14.1], "ωB97M-V": [-17.0, -14.2, -12.3], "spread": [4.2, 3.4, 2.9]}}]}}, "on_the_layer_with_one_molecule_missing": {"the_layer_alone": {"room_above_the_roomiest_site_Å": 4.3, "gap_eV": {"r²SCAN+rVV10": 5.64, "HSE06-D3(BJ)": 6.53}, "band_edges_from_the_vacuum_eV": {"r²SCAN+rVV10": {"highest_filled": -7.07, "lowest_empty": -1.43}, "HSE06-D3(BJ)": {"highest_filled": -7.71, "lowest_empty": -1.18}}, "dipole_e_Å": -0.1}, "binding": {"value": {"quantity": "adsorption energy of the whole precursor, which is negative where it binds", "eV": {"r²SCAN+rVV10": -0.75, "HSE06-D3(BJ)": -0.87, "optB88-vdW": -0.97, "rev-vdW-DF2": -0.68, "ωB97M-V": -0.84}, "agreement": "The slab's 5 methods with dispersion agree on the sign, and span 0.29 eV, or 39% of r²SCAN+rVV10's value."}, "held_by": "no bond or hydrogen bond, going by distances", "shortest_distances_Å": {"its Cl to the face's Si": 3.58}, "height_of_its_Hf_above_the_undisturbed_layer's_highest_heavy_atom_Å": 0.9, "bader_charge_of_the_bound_molecule_e": 0.01}, "reactions": [{"sort": "exchange of its Cl with the face's O–H", "equation": "O–H* + HfCpCl₃ → O–Hf(C₅H₅)Cl₂* + HCl", "outcome": "DFT converged a saddle, which in the learned potential leads from the whole precursor to the products. On the way in between the inhibitors, the potential found no hump that lay above both its own top of the reaction and a level 1.1 eV under the gas.", "values": [{"quantity": "energy of the saddle, from the layer and the gas apart", "eV": {"r²SCAN+rVV10": 0.03, "HSE06-D3(BJ)": -0.04, "optB88-vdW": -0.18, "rev-vdW-DF2": 0.13, "ωB97M-V": -0.05}, "agreement": "The slab's 5 methods with dispersion disagree on the sign, and span 0.31 eV."}, {"quantity": "barrier, from the bound precursor to the saddle", "eV": {"r²SCAN+rVV10": 0.78, "HSE06-D3(BJ)": 0.83, "optB88-vdW": 0.79, "rev-vdW-DF2": 0.81, "ωB97M-V": 0.79}, "agreement": "The slab's 5 methods with dispersion span 0.05 eV, or 6% of r²SCAN+rVV10's value."}, {"quantity": "that top less the same reaction's on the clean face, each from its own reactants apart, in its own cell and at its own best site, which needn't be the same one", "eV": {"r²SCAN+rVV10": 0.44, "HSE06-D3(BJ)": 0.46, "optB88-vdW": 0.37, "rev-vdW-DF2": 0.45, "ωB97M-V": 0.29}, "agreement": "The slab's 5 methods with dispersion agree on the sign, and span 0.17 eV, or 39% of r²SCAN+rVV10's value."}, {"quantity": "reaction energy with all the products on the surface, from the layer and the gas apart", "eV": {"r²SCAN+rVV10": -0.21, "HSE06-D3(BJ)": -0.27, "optB88-vdW": -0.39, "rev-vdW-DF2": -0.08, "ωB97M-V": -0.3}, "agreement": "The slab's 5 methods with dispersion agree on the sign, and span 0.31 eV, or 148% of r²SCAN+rVV10's value."}, {"quantity": "reaction energy with its last product in the gas, from the layer and the gas apart", "eV": {"r²SCAN+rVV10": 0.08, "HSE06-D3(BJ)": -0.04, "optB88-vdW": -0.14, "rev-vdW-DF2": 0.13, "ωB97M-V": -0.1}, "agreement": "The slab's 5 methods with dispersion disagree on the sign, and span 0.27 eV, about a value near zero."}], "states": [{"state": "the reaction's top", "energy_eV": 0.03, "lengths_Å": {"H98–Cl150": 1.39, "Hf138–O97": 2.07, "O97–H98": 1.5, "Hf138–Cl150": 2.86}, "height_of_its_Hf_above_the_undisturbed_layer's_highest_heavy_atom_Å": -0.1, "bonded_neighbours_Å": {"O97": "Si79 1.63, Hf138 2.07", "H98": "Cl150 1.39", "Hf138": "O97 2.07, Cl151 2.36, Cl149 2.37, Cl150 2.86, C142 2.47, C143 2.47, C139 2.48, C141 2.49, C140 2.50", "Cl150": "H98 1.39, Hf138 2.86"}, "bader_charges_e": {"O97": -1.5, "H98": 0.48, "Hf138": 2.41, "Cl150": -0.5}, "gap_eV": {"r²SCAN+rVV10": 4.25, "HSE06-D3(BJ)": 5.11}, "dipole_e_Å": -0.04}, {"state": "the products on the surface", "energy_eV": -0.21, "lengths_Å": {"H98–Cl150": 1.37, "Hf138–O97": 1.99, "O97–H98": 2.48, "Hf138–Cl150": 2.88}, "height_of_its_Hf_above_the_undisturbed_layer's_highest_heavy_atom_Å": -0.1, "bonded_neighbours_Å": {"O97": "Si79 1.60, Hf138 1.99", "H98": "Cl150 1.37", "Hf138": "O97 1.99, Cl149 2.38, Cl151 2.39, Cl150 2.88, C142 2.46, C143 2.47, C141 2.49, C139 2.50, C140 2.53", "Cl150": "H98 1.37, Hf138 2.88"}, "bader_charges_e": {"O97": -1.52, "H98": 0.46, "Hf138": 2.43, "Cl150": -0.48}, "gap_eV": {"r²SCAN+rVV10": 4.37, "HSE06-D3(BJ)": 5.22}, "dipole_e_Å": -0.23}, {"state": "the surface without what leaves", "energy_eV": 0.08, "lengths_Å": {"Hf138–O97": 1.97}, "height_of_its_Hf_above_the_undisturbed_layer's_highest_heavy_atom_Å": -0.4, "bonded_neighbours_Å": {"O97": "Si79 1.62, Hf138 1.97", "Hf138": "O97 1.97, Cl151 2.35, Cl149 2.36, C142 2.46, C143 2.46, C139 2.48, C141 2.50, C140 2.51"}, "bader_charges_e": {"O97": -1.48, "Hf138": 2.42}, "gap_eV": {"r²SCAN+rVV10": 4.55, "HSE06-D3(BJ)": 5.4}, "dipole_e_Å": 0.06}], "positions_Å": {"the reaction's top": "Si79 11.26 6.68 15.00; O97 11.46 5.76 16.33; H98 10.39 4.98 17.03; Hf138 12.48 5.96 18.12; C139 11.54 6.88 20.22; C140 12.90 7.26 20.21; C141 13.10 8.14 19.13; C142 11.85 8.32 18.48; C143 10.89 7.54 19.16; H144 11.09 6.17 20.91; H145 13.67 6.89 20.88; H146 14.04 8.59 18.83; H147 11.68 8.91 17.59; H148 9.85 7.44 18.89; Cl149 13.31 4.14 19.39; Cl150 10.04 4.47 18.27; Cl151 14.52 6.33 16.99"}}, {"sort": "exchange of its C₅H₅ with the face's O–H", "equation": "O–H* + HfCpCl₃ → O–HfCl₃* + CpH", "outcome": "DFT converged a saddle, which in the learned potential leads from the whole precursor to the products. On the way in between the inhibitors, the potential found no hump that lay above both its own top of the reaction and a level 1.1 eV under the gas.", "values": [{"quantity": "energy of the saddle, from the layer and the gas apart", "eV": {"r²SCAN+rVV10": 0.71, "HSE06-D3(BJ)": 0.71, "optB88-vdW": 0.44, "rev-vdW-DF2": 0.8, "ωB97M-V": 0.79}, "agreement": "The slab's 5 methods with dispersion agree on the sign, and span 0.36 eV, or 51% of r²SCAN+rVV10's value."}, {"quantity": "barrier, from the bound precursor to the saddle", "eV": {"r²SCAN+rVV10": 1.46, "HSE06-D3(BJ)": 1.58, "optB88-vdW": 1.41, "rev-vdW-DF2": 1.48, "ωB97M-V": 1.64}, "agreement": "The slab's 5 methods with dispersion span 0.23 eV, or 16% of r²SCAN+rVV10's value."}, {"quantity": "that top less the same reaction's on the clean face, each from its own reactants apart, in its own cell and at its own best site, which needn't be the same one", "eV": {"r²SCAN+rVV10": 0.73, "HSE06-D3(BJ)": 0.7, "optB88-vdW": 0.53, "rev-vdW-DF2": 0.63, "ωB97M-V": 0.68}, "agreement": "The slab's 5 methods with dispersion agree on the sign, and span 0.20 eV, or 27% of r²SCAN+rVV10's value."}, {"quantity": "reaction energy with all the products on the surface, from the layer and the gas apart", "eV": {"r²SCAN+rVV10": -0.4, "HSE06-D3(BJ)": -0.52, "optB88-vdW": -0.77, "rev-vdW-DF2": -0.35, "ωB97M-V": -0.51}, "agreement": "The slab's 5 methods with dispersion agree on the sign, and span 0.42 eV, or 105% of r²SCAN+rVV10's value."}, {"quantity": "reaction energy with its last product in the gas, from the layer and the gas apart", "eV": {"r²SCAN+rVV10": 0.09, "HSE06-D3(BJ)": -0.02, "optB88-vdW": -0.21, "rev-vdW-DF2": 0.05, "ωB97M-V": 0.05}, "agreement": "The slab's 5 methods with dispersion disagree on the sign, and span 0.30 eV, about a value near zero."}], "states": [{"state": "the reaction's top", "energy_eV": 0.71, "lengths_Å": {"H98–C139": 1.43, "Hf138–O97": 2.13, "O97–H98": 1.23, "Hf138–C139": 3.47, "Hf138–C140": 2.79, "Hf138–C141": 2.51, "Hf138–C142": 3.15, "Hf138–C143": 3.7}, "height_of_its_Hf_above_the_undisturbed_layer's_highest_heavy_atom_Å": -0.2, "bonded_neighbours_Å": {"O97": "H98 1.23, Si79 1.65, Hf138 2.13", "H98": "O97 1.23", "Hf138": "O97 2.13, Cl150 2.32, Cl149 2.35, Cl151 2.36, C141 2.51, C140 2.79", "C139": "H144 1.08, C140 1.43, C143 1.43"}, "bader_charges_e": {"O97": -1.47, "H98": 0.49, "Hf138": 2.46, "C139": -0.19}, "gap_eV": {"r²SCAN+rVV10": 3.38, "HSE06-D3(BJ)": 4.14}, "dipole_e_Å": -0.35}, {"state": "the products on the surface", "energy_eV": -0.4, "lengths_Å": {"H98–C139": 1.1, "Hf138–O97": 1.95, "O97–H98": 4.65, "Hf138–C139": 4.03, "Hf138–C140": 4.44, "Hf138–C141": 3.96, "Hf138–C142": 3.05, "Hf138–C143": 3.07}, "height_of_its_Hf_above_the_undisturbed_layer's_highest_heavy_atom_Å": -0.4, "bonded_neighbours_Å": {"O97": "Si79 1.62, Hf138 1.95", "H98": "C139 1.10", "Hf138": "O97 1.95, Cl150 2.33, Cl149 2.33, Cl151 2.34", "C139": "H98 1.10, H144 1.10, C143 1.49, C140 1.49"}, "bader_charges_e": {"O97": -1.48, "H98": 0.06, "Hf138": 2.48, "C139": 0.01}, "gap_eV": {"r²SCAN+rVV10": 3.57, "HSE06-D3(BJ)": 4.4}, "dipole_e_Å": -0.12}, {"state": "the surface without what leaves", "energy_eV": 0.09, "lengths_Å": {"Hf138–O97": 1.97}, "height_of_its_Hf_above_the_undisturbed_layer's_highest_heavy_atom_Å": -0.8, "bonded_neighbours_Å": {"O97": "Si79 1.62, Hf138 1.97", "Hf138": "O97 1.97, O80 2.44, Cl150 2.31, Cl151 2.33, Cl149 2.34"}, "bader_charges_e": {"O97": -1.47, "Hf138": 2.5}, "gap_eV": {"r²SCAN+rVV10": 4.77, "HSE06-D3(BJ)": 5.78}, "dipole_e_Å": -0.49}]}, {"sort": "an attack across the Si–O bond that anchors the inhibitor", "equation": "O–[C₃H₉Si]* + HfCpCl₃ → O–Hf(C₅H₅)Cl₂* + [C₃H₉Si]Cl"}], "rates": {"celsius": [150, 250, 350], "gas_pressure_Pa": 10, "log10_collisions_with_a_site_per_second": [4.1, 4.1, 4.1], "the_whole_molecule": {"vibrations": "estimated", "entropy_of_adsorption_J_per_mol_K_at_250_C_and_1_bar": -189, "desorption": {"log10_prefactor_per_second_at_250_C": 17.8, "arrhenius_activation_energy_eV_at_250_C": {"r²SCAN+rVV10": 0.63, "rev-vdW-DF2": 0.56, "optB88-vdW": 0.85, "HSE06-D3(BJ)": 0.76, "ωB97M-V": 0.73}, "log10_rate_constant_per_second": {"r²SCAN+rVV10": [10.2, 11.7, 12.6], "rev-vdW-DF2": [11.0, 12.3, "at once"], "optB88-vdW": [7.6, 9.5, 10.8], "HSE06-D3(BJ)": [8.7, 10.4, 11.6], "ωB97M-V": [9.0, 10.7, 11.8], "spread": [3.4, 2.8, null]}}, "log10_share_of_sites_taken_if_it_did_not_react": {"r²SCAN+rVV10": [-6.0, -7.6, -8.6], "rev-vdW-DF2": [-6.9, -8.2, -9.1], "optB88-vdW": [-3.4, -5.5, -6.8], "HSE06-D3(BJ)": [-4.5, -6.4, -7.5], "ωB97M-V": [-4.9, -6.6, -7.8], "spread": [3.5, 2.7, 2.3]}}, "reactions": [{"equation": "O–H* + HfCpCl₃ → O–Hf(C₅H₅)Cl₂* + HCl", "vibrations": "calculated and estimated", "over_its_transition_state_from_the_bound_molecule": {"log10_prefactor_per_second_at_250_C": 12.0, "arrhenius_activation_energy_eV_at_250_C": {"r²SCAN+rVV10": 0.66, "rev-vdW-DF2": 0.69, "optB88-vdW": 0.67, "HSE06-D3(BJ)": 0.71, "ωB97M-V": 0.67}, "log10_rate_constant_per_second": {"r²SCAN+rVV10": [4.1, 5.6, 6.7], "rev-vdW-DF2": [3.8, 5.3, 6.4], "optB88-vdW": [4.0, 5.5, 6.6], "HSE06-D3(BJ)": [3.5, 5.1, 6.2], "ωB97M-V": [4.0, 5.5, 6.6], "spread": [0.6, 0.5, 0.5]}}, "log10_reverse_rate_constant_per_second": {"r²SCAN+rVV10": [10.1, 10.6, 10.9], "rev-vdW-DF2": [10.5, 10.9, 11.2], "optB88-vdW": [10.5, 10.9, 11.2], "HSE06-D3(BJ)": [10.2, 10.7, 11.0], "ωB97M-V": [10.0, 10.5, 10.9], "spread": [0.5, 0.4, 0.3]}, "desorption_of_its_by_product": "at once", "log10_chance_that_a_colliding_molecule_reacts_before_it_leaves": {"r²SCAN+rVV10": [-6.0, -6.0, -6.0], "rev-vdW-DF2": [-7.2, -7.0, -6.8], "optB88-vdW": [-3.6, -4.0, -4.3], "HSE06-D3(BJ)": [-5.2, -5.3, -5.4], "ωB97M-V": [-5.1, -5.2, -5.3], "spread": [3.6, 3.0, 2.5]}, "log10_rate_per_site_per_second_if_it_were_the_only_reaction": {"r²SCAN+rVV10": [-1.9, -1.9, -1.9], "rev-vdW-DF2": [-3.1, -2.9, -2.7], "optB88-vdW": [0.5, 0.1, -0.2], "HSE06-D3(BJ)": [-1.1, -1.2, -1.3], "ωB97M-V": [-0.9, -1.1, -1.2], "spread": [3.6, 3.0, 2.5]}}, {"equation": "O–H* + HfCpCl₃ → O–HfCl₃* + CpH", "vibrations": "estimated", "over_its_transition_state_from_the_bound_molecule": {"log10_prefactor_per_second_at_250_C": 12.2, "log10_rate_constant_per_second": {"r²SCAN+rVV10": [-3.7, -0.6, 1.4], "rev-vdW-DF2": [-3.9, -0.8, 1.3], "optB88-vdW": [-3.1, -0.2, 1.8], "HSE06-D3(BJ)": [-5.2, -1.9, 0.4], "ωB97M-V": [-5.8, -2.4, 0.0], "spread": [2.7, 2.2, 1.8]}}, "log10_rate_per_site_per_second_if_it_were_the_only_reaction": {"r²SCAN+rVV10": [-9.7, -8.2, -7.1], "rev-vdW-DF2": [-10.8, -9.1, -7.9], "optB88-vdW": [-6.5, -5.6, -5.0], "HSE06-D3(BJ)": [-9.7, -8.2, -7.2], "ωB97M-V": [-10.7, -9.0, -7.8], "spread": [4.3, 3.5, 2.9]}}, {"equation": "O–[C₃H₉Si]* + HfCpCl₃ → O–Hf(C₅H₅)Cl₂* + [C₃H₉Si]Cl, where the inhibitor's group is in square brackets", "vibrations": "estimated", "over_its_transition_state_from_the_bound_molecule": {"log10_prefactor_per_second_at_250_C": 10.9, "log10_rate_constant_per_second": {"r²SCAN+rVV10": [-11.5, -7.2, -4.3], "rev-vdW-DF2": [-13.4, -8.7, -5.6], "optB88-vdW": [-12.7, -8.2, -5.1], "HSE06-D3(BJ)": [-13.8, -9.1, -5.9], "ωB97M-V": [-9.2, -5.3, -2.7], "spread": [4.6, 3.8, 3.2]}}, "log10_rate_per_site_per_second_if_it_were_the_only_reaction": {"r²SCAN+rVV10": [-17.5, -14.8, -12.9], "rev-vdW-DF2": [-20.2, -17.0, -14.7], "optB88-vdW": [-16.1, -13.7, -11.9], "HSE06-D3(BJ)": [-18.4, -15.5, -13.4], "ωB97M-V": [-14.1, -12.0, -10.5], "spread": [6.1, 5.0, 4.2]}}]}}, "run_times": ["annealing of the layer with the learned potential PET-MAD and D3(BJ), 2 runs (137 to 149 atoms): 374 to 556 s each on 16 vCPUs (AMD EPYC).", "search for the precursor's poses on the layer with the learned potential PET-MAD and D3(BJ), 2 runs (151 to 163 atoms): 994 to 1,083 s each on 16 vCPUs (AMD EPYC).", "search for the precursor's reaction in the layer with the learned potential PET-MAD and D3(BJ), 6 runs (151 to 163 atoms): 2,311 to 4,486 s each on 16 vCPUs (AMD EPYC, Intel Xeon).", "r²SCAN+rVV10 relaxation of a molecule in the DFT code, with the learned potential PET-MAD choosing the steps, 5 runs (2 to 14 atoms): 15 to 65 s each on 8 vCPUs (AMD EPYC, Intel Xeon).", "r²SCAN+rVV10 single point of a molecule in the DFT code, with a search for lower electronic states, 5 runs (2 to 14 atoms): 16 to 150 s each on 8 vCPUs (AMD EPYC, Intel Xeon).", "r²SCAN+rVV10 relaxation, with the learned potential PET-MAD choosing the steps, 25 runs (137 to 163 atoms): 31 to 417 s each on 16 vCPUs (AMD EPYC, Intel Xeon).", "anneals by molecular dynamics, and relaxations with a learned potential, and not DFT, 8 runs (151 to 163 atoms): 127 to 303 s each on one shared H100.", "r²SCAN+rVV10 single point, with a search for lower electronic states, 22 runs (137 to 163 atoms): 89 to 345 s each on 16 vCPUs (AMD EPYC, Intel Xeon).", "r²SCAN+rVV10 search for a saddle in the DFT code, with the learned potential PET-MAD choosing the steps, 7 runs (151 to 163 atoms): 77 to 291 s each on 16 vCPUs (AMD EPYC, Intel Xeon).", "rev-vdW-DF2 single point, with a search for lower electronic states, 2 runs (137 to 149 atoms): 55 to 58 s each on 16 vCPUs (AMD EPYC).", "optB88-vdW single point, with a search for lower electronic states, 2 runs (137 to 149 atoms): 54 to 60 s each on 16 vCPUs (AMD EPYC, Intel Xeon).", "HSE06-D3(BJ) single point, with a search for lower electronic states (149 atoms): 21 s on one H200.", "ωB97M-V single point, with a search for lower electronic states (149 atoms): 29 s on one H200.", "rev-vdW-DF2 single point of a molecule in the DFT code, with a search for lower electronic states, 5 runs (2 to 14 atoms): 15 to 131 s each on 8 vCPUs (AMD EPYC, Intel Xeon).", "optB88-vdW single point of a molecule in the DFT code, with a search for lower electronic states, 5 runs (2 to 14 atoms): 11 to 129 s each on 8 vCPUs (AMD EPYC, Intel Xeon).", "HSE06-D3(BJ) single point of a molecule in the DFT code, with a search for lower electronic states (14 atoms): 14 s on one H100.", "ωB97M-V single point of a molecule in the DFT code, with a search for lower electronic states (14 atoms): 28 s on one H100.", "HSE06-D3(BJ) single point of a molecule in the DFT code, with a search for lower electronic states, 4 runs (2 to 14 atoms): 14 to 79 s each on 8 vCPUs (AMD EPYC, Intel Xeon).", "ωB97M-V single point of a molecule in the DFT code, with a search for lower electronic states, 4 runs (2 to 14 atoms): 35 to 246 s each on 8 vCPUs (AMD EPYC, Intel Xeon).", "rev-vdW-DF2 single points on 10 structures in the DFT code, with a search for lower electronic states, 2 runs (151 to 163 atoms): 517 to 967 s each on 16 vCPUs (AMD EPYC).", "optB88-vdW single points on 10 structures in the DFT code, with a search for lower electronic states, 2 runs (151 to 163 atoms): 535 to 1,145 s each on 16 vCPUs (AMD EPYC, Intel Xeon).", "HSE06-D3(BJ) single points on 10 structures in the DFT code, with a search for lower electronic states, 2 runs (151 to 163 atoms): 2,427 to 5,824 s each on 16 vCPUs (AMD EPYC, Intel Xeon).", "a run of the DFT code that needed more memory (163 atoms): 11,718 s on 16 vCPUs (Intel Xeon).", "ωB97M-V single points on 10 structures in the DFT code, with a search for lower electronic states (163 atoms): 9,823 s on 32 vCPUs (Intel Xeon).", "HSE06-D3(BJ) single point, with a search for lower electronic states (137 atoms): 19 s on one H100.", "ωB97M-V single point, with a search for lower electronic states (137 atoms): 30 s on one H100.", "ωB97M-V single points on 10 structures in the DFT code, with a search for lower electronic states (151 atoms): 8,292 s on 16 vCPUs (AMD EPYC).", "r²SCAN+rVV10 force constants by finite differences in the DFT code, 3 runs (137 to 151 atoms): 191 to 674 s each on 16 vCPUs (AMD EPYC).", "r²SCAN+rVV10 force constants by finite differences in the DFT code (14 atoms): 839 s on 8 vCPUs (Intel Xeon)."]}